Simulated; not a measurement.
{"title": "Diffusion of Hf through IrAl, by Al vacancies", "series": ["Guests in IrAl, on the Al site", "Hf in intermetallic compounds, on a host atom's site"], "method": "Plane-wave PAW DFT in our DFT code, in a neutral periodic cell of the ideal crystal, of fixed size, at 0 K, with no zero-point energy or spin–orbit coupling. The learned potential PET-OMat-S 1.0 proposed starting structures, and gives none of the values. r²SCAN relaxed them with quicker settings: a 2×2×2 k-mesh, a smearing of 0.2 eV, coarser grids, larger cores for a host's late metals, and plane waves that fade out around 390 eV. r²SCAN's energies are single points at those structures, on a 5×5×5 mesh (interpolated from a coarser one) with that cutoff at 570 eV and a search for lower electronic and magnetic states, and are extrapolated from a smearing of 0.1 eV to none. PBEsol, RPBE and optB86b-vdW gave single points on the coarse mesh, with spin only where r²SCAN has moments and with those structures stretched to each one's own lattice, and take r²SCAN's correction for the mesh.", "search": "The potential found 9 forms and tried 60 paths between them. r²SCAN then made 10 relaxations, screened the saddles that could matter by single points, and made 3 climbing-image elastic bands, from bent starts. No saddle's vibrations were calculated. The search allows one vacancy, within 5.4 Å of the guest, and at most one host atom on a wrong site, so it leaves out clusters of vacancies. This is diffusion through the perfect lattice, while in a real film grain boundaries are often much faster.", "definitions": "The migration barrier is the highest saddle of the lowest path found on which the guest can travel without end, over the defect's lowest form. The pair has to travel as a whole, so the vacancy must also get round the guest, or leave it and come back. A binding energy is positive where the two attract. The activation energies are the highest saddle over the lone guest on its site, with and without the cost of making the vacancy, and hold at low temperature while few guests are paired. But where a vacancy costs less than the binding energy, most guests on these sites are paired in equilibrium, so the one with equilibrium vacancies counts from the pair, and equals the migration barrier. Clusters aren't allowed for. A guest that prefers another sort of site has to pay that difference too. A removed host atom joins its own pure element (face-centred cubic Ir; face-centred cubic Al), so energies for different sites aren't for one equilibrium. A relaxation volume is by how much the defect would swell a free crystal, and directions are on the conventional cell's three axes.", "known_errors": "Against measurements, the main method's activation energies with equilibrium vacancies, taken at a pure element's chemical potential or midway between the two and not at these records' narrower limits, were 51% off on average (2.25 eV, and at worst 101% too high, for Mo in MoSi₂) for 10 cases in TiC, ZrC, NbC, NiAl, MoSi₂, TiSi₂, CoSi₂ and TiN, and 9 were too high. That misses our mark for the values. The other functionals erred alike. The cell's size and the search's limits explain a part. The rest, which wasn't tested, is probably that real samples are off stoichiometry, and diffuse by clusters of defects or along boundaries. So diffusion in a real film may be many decades faster. The barrier wasn't checked apart from the other terms. In tests, a final mesh 1.6 times as dense moved 9 barriers by 0.01 eV on average (0.4% of their size, and 0.03 eV at most), and 21 vacancies' formation energies by 0.03 eV on average (1.4% of their size, and 0.13 eV at most). Cells of twice the size moved 14 barriers by 0.09 eV on average (3.0% of their size, and 0.39 eV at most), and 12 vacancies' formation energies by 0.07 eV on average (2.3% of their size, and 0.29 eV at most). VASP in our DFT code's place moved 7 barriers by 0.01 eV on average (0.3% of their size, and 0.02 eV at most), and 4 vacancies' formation energies by 0.01 eV on average (0.3% of their size, and 0.02 eV at most). The search can miss a lower path or form. Of 53 routes that a test searched again, twice as hard and with other potentials, 4 ended with a saddle or a resting form over 0.1 eV lower, and 2 with one that much higher, by up to 23% of the barrier. Binding energies are less sure in proportion. The denser mesh moved 7 of them by 0.03 eV on average (9% of their size, and 0.06 eV at most), and the larger cells moved 10 by 0.04 eV (10%, and 0.14 eV at most).", "host": {"name": "IrAl", "structure": "CsCl type", "space_group": "Pm-3m (221)", "r²SCAN lattice constants, Å": [2.994, 2.994, 2.994], "r²SCAN bulk modulus, GPa": 250, "supercell": "108 sites, at least 12.7 Å from their images", "formation energy, eV per atom": {"r²SCAN": -1.04, "PBEsol": -0.93, "RPBE": -0.92, "optB86b-vdW": -0.93}, "r²SCAN mean Bader charges, e": {"Ir": -2.33, "Al": 2.33}}, "values": {"migration barrier, eV": {"r²SCAN": 3.65, "PBEsol": 3.48, "RPBE": 3.19, "optB86b-vdW": 3.33}, "vacancy's formation energy, eV": {"against pure Al": {"r²SCAN": 1.37, "PBEsol": 1.52, "RPBE": 1.24, "optB86b-vdW": 1.32}}, "binding energy of the lowest pair, eV": {"r²SCAN": 0.2, "PBEsol": 0.15, "RPBE": 0.12, "optB86b-vdW": 0.12}, "activation energy at a fixed concentration of vacancies, eV": {"r²SCAN": 3.44, "PBEsol": 3.33, "RPBE": 3.07, "optB86b-vdW": 3.2}, "r²SCAN binding energy of a pair 5.19 Å apart, eV": 0.2, "the path's highest hop that moves the guest": {"in which": "the guest moves 2.83 Å", "its top over the lowest pair, eV": {"r²SCAN": 3.65, "PBEsol": 3.48, "RPBE": 3.19, "optB86b-vdW": 3.33}}, "directions": "That barrier is for travel in all three dimensions.", "agreement": "r²SCAN, PBEsol, RPBE and optB86b-vdW put the migration barrier from 3.19 to 3.65 eV, a spread of 13% of r²SCAN's value."}, "rates": {"about": "Each is log₁₀ of a rate in s⁻¹, as ν exp(−E/kT) with that functional's energy. ν is 3.5 THz, the frequency in a sine-shaped well of the limiting hop's r²SCAN height, length and mass. That leaves out the entropy and the number of equivalent hops, which can add two or more decades, and an error of 0.1 eV is 0.75 decades at 400 °C.", "one pair's passages over the highest saddle": {"100 °C": {"r²SCAN": -36.7, "PBEsol": -34.4, "RPBE": -30.5, "optB86b-vdW": -32.4}, "400 °C": {"r²SCAN": -14.8, "PBEsol": -13.5, "RPBE": -11.3, "optB86b-vdW": -12.4}, "800 °C": {"r²SCAN": -4.6, "PBEsol": -3.8, "RPBE": -2.4, "optB86b-vdW": -3.1}}}, "the lowest form, in r²SCAN": {"form": "The guest is on a site of Al, 0.04 Å from its centre. Empty site: Al (5.1 Å from the guest).", "guest's nearest atoms' distances, Å": {"Ir": [2.64, 2.65, 2.65, 2.65, 2.67, 2.67, 2.67, 2.69], "Al": [3.01, 3.01, 3.01, 3.04, 3.04, 3.04]}, "guest's Bader charge, e": 1.82, "guest's Bader volume, Å³": 10.5, "guest's moment, μB": 0.0, "relaxation volume, Å³": 1.6, "atoms around the guest (x y z from it, Å)": "Ir -1.52 1.52 1.53; Ir -1.52 1.52 -1.56; Ir 1.56 1.52 1.52; Ir -1.52 -1.56 1.52; Ir 1.55 1.51 -1.55; Ir -1.51 -1.55 -1.55; Ir 1.55 -1.55 1.52; Ir 1.55 -1.55 -1.55; Al 0.01 -0.01 3.01; Al -3.01 -0.01 -0.01; Al 0.01 3.01 -0.01; Al 0.02 -0.02 -3.04; Al 0.02 -3.04 -0.02; Al 3.04 -0.02 -0.02"}, "the highest saddle, in r²SCAN": {"on a hop in which": "the guest moves 2.83 Å", "guest's nearest atoms' distances, Å": {"Ir": [2.46, 2.46, 2.47, 2.47]}, "guest's Bader charge, e": 1.81, "guest's Bader volume, Å³": 12.6, "guest's moment, μB": 0.0, "relaxation volume, Å³": 8.6, "atoms around the guest (x y z from it, Å)": "Ir 0.00 -1.81 -1.67; Ir 0.00 1.82 -1.66; Ir 0.00 -1.79 1.70; Ir 0.00 1.80 1.69; Al -1.43 0.01 -2.90; Al 1.43 0.01 -2.90; Al -1.44 0.01 2.94; Al 1.44 0.01 2.94; Al 1.49 -3.02 0.02; Al -1.49 -3.02 0.02; Al 1.49 3.03 0.02; Al -1.49 3.03 0.02"}, "path": {"about": "Energies here are r²SCAN's with the quicker settings, over form A, which is the lowest with the final ones. These hops can be repeated without end, and each round advances the guest by 2.12 Å along [1 0 1] on average.", "forms": {"A": {"energy, eV": 0.0, "form": "The guest is on a site of Al, 0.04 Å from its centre. Empty site: Al (5.1 Å from the guest)."}, "B": {"energy, eV": 0.06, "form": "The guest is on a site of Al, 0.02 Å from its centre. Empty site: Al (4.2 Å from the guest)."}, "C": {"energy, eV": 0.02, "form": "The guest is on a site of Al, 0.08 Å from its centre. Empty site: Al (2.9 Å from the guest)."}}, "hops": [{"from": "A", "to": "B", "in which": "an atom of Al moves 2.89 Å", "top, eV": 2.66}, {"from": "B", "to": "C", "in which": "an atom of Al moves 2.87 Å", "top, eV": 2.25}, {"from": "C", "to": "C", "in which": "the guest moves 2.83 Å", "top, eV": 3.59}, {"from": "C", "to": "B", "in which": "an atom of Al moves 2.87 Å", "top, eV": 2.25}, {"from": "B", "to": "A", "in which": "an atom of Al moves 2.89 Å", "top, eV": 2.66}]}, "notes_on_the_results": {"doubts": ["In r²SCAN this ideal crystal would gain by forming vacancies at any chemical potentials, so a real one probably differs from it, and nothing is given for an equilibrium."]}, "run_times": ["r²SCAN relaxation of the perfect supercell, in our DFT code (108 atoms): 48 s on 16 vCPUs (AMD EPYC).", "r²SCAN single points at the full cutoff, on the fine mesh with a search for lower electronic states, and on the coarse mesh, in our DFT code, 6 runs (107 to 108 atoms): 35 to 39 s each on one H100.", "single points in PBEsol, RPBE, optB86b-vdW, in our DFT code, 4 runs (107 to 108 atoms): 11 to 24 s each on one H100.", "relaxations of a reference crystal or molecule in each functional, in our DFT code, 8 runs (1 to 2 atoms): 6 to 38 s each on 8 vCPUs (AMD EPYC).", "a search for forms and paths with the learned potential PET-OMat-S 1.0, which only proposes structures (107 atoms): 662 s on 8 vCPUs (AMD EPYC).", "a stretch of the search for the lowest path, which is many r²SCAN relaxations and elastic bands, in our DFT code (107 atoms): 80 s on one H100.", "a search for single sites' forms with the learned potential PET-OMat-S 1.0, which only proposes structures, 2 runs (107 to 108 atoms): 47 to 178 s each on 4 vCPUs (AMD EPYC, Intel Xeon).", "r²SCAN relaxations of one site, in our DFT code, 2 runs (107 to 108 atoms): 58 to 69 s each on 8 vCPUs (AMD EPYC, Intel Xeon 6975P-C)."]}